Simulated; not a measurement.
{"material": "amorphous SiO₂/largely crystalline HfO₂ with an oxide layer of 50% Mo and 50% Ti", "family": "dipole layers between amorphous silica and largely crystalline hafnia", "design": {"dopant": "Mo", "codopant": "Ti", "share": 50}, "added_cations_1e14_per_cm2": {"Mo": 3.63, "Ti": 3.63}, "method": "Learned potentials made this structure. NEP89 quenched the two films, and PET-MAD relaxed them, and then, with every mass set to 25 u, melted the middle of the stack at 5000 K, held it at 3200 K for 4.5 ps, cooled it to 1400 K in 9 ps and then to 100 K, and relaxed it. r²SCAN at 500 eV (PAW, Γ point, dipole correction) then relaxed it for up to 12 steps, towards 0.12 eV/Å. Atoms tagged 0 stayed where the potentials put them, and those tagged 2 moved as one body. The undoped stacks' and crystalline oxides' values were calculated beforehand in the DFT code, with the same PAW files. A threshold shift is the vacuum step of a blank, which is the same stack with a layer of HfO₂, less this stack's.", "check_against_measurements": "This method missed its check: for six elements, differences between mean shifts were 0.32 V off, where 0.25 was allowed and predicting no change gives 0.44. That supports a large change's direction, and not its size. The other quantities are unchecked. No measured shift was compared for Mo. Measured with Ti alone, in other stacks: about +0.25 V for 1 nm of its oxide (Maeng et al., Applied Physics Letters 96, 082905, 2010).", "limits": "There is no silicon channel, gate metal or fixed charge, and the layer was put at the interface by hand. The potentials have no explicit long-range electrostatics. PET-MAD's energies favour large dipoles more than r²SCAN's do, so it probably exaggerates differences between layers. The slab's free faces can set its gap. The melt's height is fixed by an assumed volume for each oxide, which the added thickness mostly repeats.", "note": "This is one small glass. Its step scatters from glass to glass by 0.6 to 1.2 V, depending on the layer, so only the mean of many is a prediction. A state's shares are as the DFT code divides it among the atoms, and another division would give other shares.", "zero_of_the_shifts": "The blank only adds HfO₂ to HfO₂, which should shift nothing, yet its vacuum step lies 0.26 ± 0.05 V from that of the stack with no layer, for an unknown cause. So the zero of these shifts is unsure by about that much, and those from the blank were mostly more negative than the measured ones.", "threshold_shift_of_all_cells_V": {"mean": -0.268, "standard_error": 0.067, "cells": 127, "mean_from_the_stack_with_no_layer": -0.002}, "r2SCAN": {"vacuum_step_hafnia_less_silica_eV": -1.038, "slab_gap_eV": 1.78, "highest_filled_state_shares": {"O": 0.94, "Si": 0.0, "Hf": 0.06, "Mo": 0.0, "Ti": 0.0}, "lowest_empty_state_shares": {"O": 0.39, "Si": 0.01, "Hf": 0.01, "Mo": 0.59, "Ti": 0.0}, "threshold_shift_V": -0.82, "largest_force_left_eV_per_angstrom": 0.098, "dopants": {"Mo": {"effective_coordination_number": 4.17, "oxygen_bond_angstrom": 1.796, "share_of_its_oxygens_on_Si": 0.18, "share_of_its_oxygens_on_Hf": 0.41}, "Ti": {"effective_coordination_number": 4.36, "oxygen_bond_angstrom": 1.869, "share_of_its_oxygens_on_Si": 0.11, "share_of_its_oxygens_on_Hf": 0.74}}, "Si_O_Si_bridges": 45, "oxygens_on_one_Si": 6, "O_O_bonds": 0}, "structure_from_the_learned_potentials": {"cell_angstrom": [10.5, 10.5, 30.0], "elements": "O O Si O Si O O O O O Si Si O O O O O O O Si O O Si O O O O O Si O O O O Si O Si O Si O O Si O O O Si O O O Si O Si Si Si Si Si O O O O O O O O O Si Si Si Si O Si O Si Hf O O O Hf Hf O O O O O O Hf Hf O O O O O O O O O O O O O O O Hf Hf O O Hf Hf O O Hf Hf O O O Hf O O Hf Hf Hf O Hf O O O O O Hf O O Hf Hf O Hf O O O O Hf Hf O O Hf Hf O O O O O O Mo O O Ti O Ti O O Ti Ti O O Mo O O O O Mo O O Mo O", "tags": "0001001101111000001110110011010100000101011001001011111111001111100000001122122121212221211112212222221121111222212211221121211222112111121211121111111111111111111111111111", "positions_angstrom": [[3.497, 2.172, 6.356], [4.709, 10.22, 8.683], [0.591, 2.062, 8.718], [7.373, 2.51, 9.504], [2.102, 1.363, 6.366], [1.678, 7.81, 5.258], [0.737, 2.23, 10.336], [2.52, 3.973, 11.569], [9.574, 1.588, 8.374], [8.722, 0.456, 10.574], [6.785, 3.982, 9.873], [9.396, 5.154, 11.398], [5.375, 3.836, 10.735], [1.025, 2.388, 5.701], [9.637, 4.157, 6.449], [4.038, 8.484, 5.91], [7.383, 0.137, 8.325], [5.687, 0.768, 6.516], [4.538, 7.028, 10.942], [3.731, 3.725, 10.488], [10.361, 4.019, 12.031], [10.448, 8.305, 8.991], [4.522, 1.064, 9.676], [7.958, 4.615, 10.811], [1.365, 6.654, 7.639], [8.922, 6.267, 8.07], [8.222, 7.619, 10.264], [2.283, 7.539, 9.876], [2.509, 8.99, 6.016], [8.237, 9.078, 12.426], [2.26, 10.498, 5.491], [3.375, 2.086, 10.296], [4.19, 7.248, 8.287], [8.236, 1.189, 9.193], [9.948, 6.637, 5.724], [6.011, 10.142, 7.658], [7.526, 5.428, 6.03], [3.639, 6.647, 9.673], [5.747, 3.474, 6.431], [4.813, 9.123, 12.648], [4.978, 2.168, 6.971], [9.023, 6.375, 12.428], [8.941, 1.08, 13.119], [4.911, 2.234, 8.614], [9.001, 5.64, 6.578], [6.582, 7.148, 12.42], [5.216, 6.1, 6.391], [1.629, 1.094, 7.915], [1.159, 3.054, 11.702], [0.963, 3.523, 8.078], [5.021, 7.524, 12.4], [9.452, 7.057, 9.356], [5.076, 0.224, 12.577], [2.482, 1.407, 14.015], [8.03, 7.562, 11.894], [3.498, 5.026, 9.5], [4.289, 6.656, 13.542], [7.404, 3.278, 13.983], [6.573, 4.87, 8.484], [2.074, 9.091, 7.569], [6.433, 0.692, 13.344], [5.32, 0.597, 11.002], [1.412, 2.07, 12.958], [4.46, 0.52, 17.313], [9.147, 10.366, 12.008], [6.244, 4.941, 6.877], [4.938, 7.596, 6.919], [1.471, 7.997, 8.564], [6.199, 8.6, 7.191], [1.042, 6.544, 6.04], [1.518, 5.007, 5.756], [0.704, 3.779, 6.476], [9.653, 3.348, 17.328], [4.377, 5.023, 21.067], [6.218, 6.49, 22.926], [9.718, 3.967, 22.736], [7.72, 1.186, 19.591], [7.967, 5.374, 23.218], [7.963, 9.254, 24.672], [9.564, 4.738, 18.884], [6.217, 3.965, 22.735], [3.724, 7.368, 16.248], [2.717, 6.489, 22.928], [1.015, 2.527, 20.531], [4.467, 5.375, 23.218], [0.966, 0.127, 23.204], [7.97, 6.815, 24.738], [8.024, 10.316, 21.013], [9.716, 1.246, 22.918], [0.811, 7.606, 14.318], [7.869, 2.709, 20.932], [2.714, 2.342, 15.296], [6.078, 5.95, 15.315], [4.464, 9.255, 24.676], [4.467, 6.814, 24.742], [6.048, 10.134, 19.046], [6.214, 9.218, 22.723], [4.465, 4.001, 24.688], [9.717, 6.492, 22.916], [4.465, 1.559, 24.733], [9.717, 9.221, 22.721], [6.218, 7.964, 24.309], [2.719, 3.877, 20.476], [2.603, 10.451, 19.325], [2.717, 9.215, 22.722], [6.025, 3.828, 20.601], [9.725, 3.666, 20.65], [0.976, 7.848, 20.929], [4.524, 7.793, 20.746], [0.966, 5.375, 23.217], [9.717, 7.962, 24.304], [0.968, 4.001, 24.689], [0.966, 1.558, 24.735], [9.848, 9.665, 15.372], [2.717, 7.964, 24.309], [2.716, 1.242, 22.917], [7.714, 7.775, 20.504], [2.45, 3.396, 16.981], [9.717, 2.708, 24.316], [6.216, 2.708, 24.315], [0.944, 5.084, 20.996], [9.848, 0.269, 16.954], [7.965, 4.001, 24.691], [8.27, 5.217, 21.126], [2.715, 3.965, 22.733], [4.334, 2.57, 20.82], [7.633, 6.859, 17.556], [4.465, 0.126, 23.203], [0.962, 6.814, 24.739], [6.216, 1.242, 22.92], [9.777, 8.864, 20.559], [4.364, 1.11, 19.427], [7.966, 1.559, 24.737], [2.784, 8.769, 20.566], [9.404, 2.15, 19.022], [6.571, 5.195, 19.248], [0.72, 1.729, 17.424], [0.965, 9.254, 24.675], [1.063, 6.456, 19.176], [7.966, 0.128, 23.203], [0.735, 10.462, 21.056], [6.069, 8.998, 16.169], [6.063, 8.887, 20.717], [2.716, 2.708, 24.313], [4.044, 4.565, 16.452], [2.238, 5.532, 14.861], [9.036, 1.885, 15.818], [0.615, 4.24, 16.386], [9.085, 6.058, 15.267], [10.279, 10.05, 18.832], [6.1, 10.454, 17.006], [3.858, 1.072, 13.195], [4.505, 10.378, 21.085], [1.061, 0.947, 19.486], [7.817, 4.109, 16.79], [0.566, 9.335, 14.05], [0.142, 9.832, 12.302], [2.963, 2.433, 18.704], [8.078, 6.178, 19.553], [0.547, 6.213, 15.532], [9.7, 7.304, 19.253], [6.506, 1.274, 15.787], [3.91, 6.011, 15.3], [1.897, 10.464, 14.507], [0.73, 6.834, 17.096], [2.564, 7.638, 18.989], [10.22, 5.899, 10.21], [7.701, 1.684, 14.359], [7.964, 0.252, 17.669], [6.11, 2.256, 19.085], [7.584, 5.783, 16.196], [2.146, 4.755, 18.688]]}, "structure_after_r2SCAN": {"cell_angstrom": [10.5, 10.5, 30.0], "elements": "O O Si O Si O O O O O Si Si O O O O O O O Si O O Si O O O O O Si O O O O Si O Si O Si O O Si O O O Si O O O Si O Si Si Si Si Si O O O O O O O O O Si Si Si Si O Si O Si Hf O O O Hf Hf O O O O O O Hf Hf O O O O O O O O O O O O O O O Hf Hf O O Hf Hf O O Hf Hf O O O Hf O O Hf Hf Hf O Hf O O O O O Hf O O Hf Hf O Hf O O O O Hf Hf O O Hf Hf O O O O O O Mo O O Ti O Ti O O Ti Ti O O Mo O O O O Mo O O Mo O", "tags": "0001001101111000001110110011010100000101011001001011111111001111100000001122122121212221211112212222221121111222212211221121211222112111121211121111111111111111111111111111", "positions_angstrom": [[3.497, 2.172, 6.356], [4.709, 10.22, 8.683], [0.591, 2.062, 8.718], [7.365, 2.5, 9.516], [2.102, 1.363, 6.366], [1.678, 7.81, 5.258], [0.72, 2.241, 10.329], [2.512, 3.974, 11.552], [9.574, 1.588, 8.374], [8.743, 0.407, 10.525], [6.771, 3.973, 9.866], [9.374, 5.157, 11.38], [5.354, 3.836, 10.716], [1.025, 2.388, 5.701], [9.637, 4.157, 6.449], [4.038, 8.484, 5.91], [7.383, 0.137, 8.325], [5.687, 0.768, 6.516], [4.484, 6.937, 10.955], [3.712, 3.713, 10.461], [10.353, 4.039, 12.028], [10.448, 8.305, 8.991], [4.508, 1.067, 9.655], [7.946, 4.612, 10.791], [1.365, 6.654, 7.639], [8.922, 6.267, 8.07], [8.189, 7.619, 10.225], [2.279, 7.528, 9.871], [2.509, 8.99, 6.016], [8.265, 9.062, 12.395], [2.26, 10.498, 5.491], [3.347, 2.076, 10.265], [4.19, 7.248, 8.287], [8.236, 1.189, 9.193], [9.948, 6.637, 5.724], [6.011, 10.142, 7.658], [7.526, 5.428, 6.03], [3.615, 6.615, 9.651], [5.747, 3.474, 6.431], [4.711, 9.157, 12.51], [4.978, 2.168, 6.971], [8.964, 6.378, 12.388], [8.942, 1.069, 13.009], [4.911, 2.234, 8.614], [9.001, 5.64, 6.578], [6.526, 7.214, 12.377], [5.216, 6.1, 6.391], [1.629, 1.094, 7.915], [1.141, 3.066, 11.686], [0.963, 3.523, 8.078], [4.961, 7.56, 12.361], [9.444, 7.064, 9.349], [5.063, 0.238, 12.506], [2.489, 1.412, 13.951], [7.989, 7.571, 11.852], [3.47, 4.997, 9.452], [4.206, 6.81, 13.584], [7.432, 3.323, 13.678], [6.573, 4.87, 8.484], [2.074, 9.091, 7.569], [6.449, 0.608, 13.247], [5.343, 0.649, 10.957], [1.393, 2.056, 12.914], [4.244, 0.561, 16.985], [9.181, 10.33, 11.958], [6.244, 4.941, 6.877], [4.938, 7.596, 6.919], [1.471, 7.997, 8.564], [6.199, 8.6, 7.191], [1.042, 6.544, 6.04], [1.518, 5.007, 5.756], [0.704, 3.779, 6.476], [9.646, 3.22, 17.103], [4.171, 5.05, 20.757], [5.955, 6.494, 22.624], [9.455, 3.971, 22.434], [7.499, 1.174, 19.318], [7.704, 5.379, 22.916], [7.7, 9.258, 24.37], [9.427, 4.652, 18.586], [5.954, 3.97, 22.432], [4.213, 7.348, 16.424], [2.454, 6.494, 22.625], [0.847, 2.547, 20.188], [4.204, 5.38, 22.916], [0.703, 0.131, 22.902], [7.707, 6.819, 24.436], [7.759, 10.291, 20.724], [9.453, 1.251, 22.616], [1.013, 7.481, 14.126], [7.629, 2.692, 20.65], [2.716, 2.41, 15.184], [6.198, 5.894, 14.894], [4.202, 9.259, 24.373], [4.204, 6.818, 24.439], [5.814, 10.188, 18.73], [5.951, 9.222, 22.42], [4.202, 4.005, 24.385], [9.454, 6.497, 22.614], [4.202, 1.563, 24.43], [9.454, 9.225, 22.418], [5.955, 7.969, 24.006], [2.546, 3.929, 20.165], [2.321, 10.62, 19.012], [2.454, 9.22, 22.419], [5.825, 3.839, 20.284], [9.508, 3.655, 20.366], [0.741, 7.848, 20.668], [4.198, 7.856, 20.418], [0.703, 5.379, 22.914], [9.454, 7.967, 24.001], [0.705, 4.005, 24.386], [0.703, 1.563, 24.432], [9.872, 9.488, 15.112], [2.454, 7.968, 24.007], [2.453, 1.246, 22.614], [7.38, 7.762, 20.153], [2.594, 3.739, 16.669], [9.454, 2.713, 24.014], [5.954, 2.712, 24.012], [0.718, 5.081, 20.695], [9.655, 0.083, 16.697], [7.702, 4.005, 24.388], [7.985, 5.194, 20.802], [2.452, 3.97, 22.431], [4.129, 2.588, 20.533], [7.611, 6.783, 17.197], [4.202, 0.13, 22.9], [0.699, 6.818, 24.436], [5.953, 1.246, 22.618], [9.49, 8.815, 20.309], [4.13, 1.179, 19.091], [7.703, 1.563, 24.434], [2.485, 8.9, 20.254], [9.256, 2.083, 18.862], [6.333, 5.18, 18.88], [0.468, 1.495, 17.224], [0.702, 9.258, 24.372], [0.857, 6.516, 18.952], [7.704, 0.133, 22.901], [0.485, 10.417, 20.773], [5.965, 9.26, 15.679], [5.752, 8.919, 20.396], [2.454, 2.712, 24.01], [4.456, 4.552, 16.329], [2.438, 5.521, 15.249], [8.951, 1.779, 15.587], [0.561, 4.166, 16.164], [9.155, 5.962, 14.961], [9.94, 9.946, 18.607], [5.914, 10.615, 16.67], [3.878, 1.119, 13.137], [4.228, 10.416, 20.76], [0.707, 0.951, 19.222], [7.839, 4.016, 16.479], [0.693, 9.231, 13.902], [0.185, 9.79, 12.2], [2.928, 2.654, 18.326], [7.808, 6.18, 19.248], [0.587, 6.149, 15.363], [9.448, 7.23, 19.047], [6.355, 1.532, 15.563], [4.205, 6.081, 15.344], [1.947, 10.442, 14.413], [0.468, 6.867, 16.875], [2.216, 7.85, 18.637], [10.209, 5.911, 10.209], [7.654, 1.741, 14.168], [7.758, 0.281, 17.365], [5.916, 2.273, 18.777], [7.662, 5.677, 15.868], [2.086, 4.949, 18.416]]}, "run_times": ["melt and quench of 2 cells with the learned potential PET-MAD, 64 runs (172 atoms): 2,129 to 6,232 s each on 4 vCPUs (AMD EPYC, Intel Xeon).", "r²SCAN relaxation, 128 runs (172 atoms): 163 to 1,168 s each on 16 vCPUs (AMD EPYC, Intel Xeon).", "HSE06 single point, 4 runs (172 atoms): 788 to 1,011 s each on 16 vCPUs (AMD EPYC)."]}